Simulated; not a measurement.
{"formula": "C2H8NO2P", "space_group": "P2_1/c", "property": "band gap", "method": {"name": "HSE06, without phonons or spin–orbit coupling, but for the values that name the coupling", "program": "dft", "known_error": "In our tests on crystals of molecules or rare-gas atoms, HSE06's gap was 2 to 4.6 eV narrower than our G₀W₀'s and 3.8 narrower than one measured band gap, though 0.3 above one edge of absorption."}, "notes": ["HSE06's band edges were sought on its k-mesh, at points where the ground state's bands lie at or near their edges, and where its own levels pointed to a narrower gap. So a place that symmetry doesn't fix is usually taken from those bands, and is only rough.", "Coordinates of k are in the reciprocal axes of the conventional cell."], "structure": {"cell": {"a": 5.848, "b": 6.115, "c": 13.043, "beta": 99.69}, "sites": [["C", "4e", 0.1391, 0.2296, 0.1431], ["C", "4e", 0.2828, 0.719, 0.9942], ["H", "4e", 0.1423, 0.0918, 0.6475], ["H", "4e", 0.1808, 0.7538, 0.0553], ["H", "4e", 0.2176, 0.1789, 0.0766], ["H", "4e", 0.2337, 0.2302, 0.3045], ["H", "4e", 0.2527, 0.5235, 0.7511], ["H", "4e", 0.2787, 0.5434, 0.9785], ["H", "4e", 0.4526, 0.1663, 0.2377], ["H", "4e", 0.4622, 0.7291, 0.5199], ["P", "4e", 0.1615, 0.6337, 0.3787], ["O", "4e", 0.1667, 0.1097, 0.8988], ["O", "4e", 0.2707, 0.7061, 0.2862], ["N", "4e", 0.2768, 0.1439, 0.2406]], "relaxed_in": "r²SCAN+rVV10", "starting_structure": "a calculated one from the Materials Project"}, "values": {"band_gap_eV": 6.74, "gap_type": "indirect", "valence_top_at": "zone-boundary point k = (0.5, 0, 0)", "conduction_bottom_at": "Γ", "least_direct_gap_eV": 7.13, "least_direct_gap_at": "near k = (0.08, 0, 0.08)", "band_gap_with_spin_orbit_eV": 6.74}, "ground_state": {"method": "r²SCAN+rVV10", "program": "dft", "energy_above_hull_meV_per_atom": 57, "band_gap_eV": 5.6, "magnetic_order": "none"}, "notes_on_the_results": {"notes": ["Spin–orbit coupling doesn't change the gap in r²SCAN on this structure, and so is taken not to change HSE06's."]}, "run_times": {"this_property": ["HSE06 single point with band energies (56 atoms, 18 k-points, bands at 7 k-points): 29 s on 16 vCPUs (AMD EPYC).", "r²SCAN single point, 2 runs (56 atoms): 6 s (24 k-points) and 14 s (96 k-points) on 16 vCPUs (AMD EPYC).", "r²SCAN single point with band energies, 3 runs (56 atoms, 24 k-points): from 9 s (bands at 10 k-points) to 20 s (bands at 76 k-points) on 16 vCPUs (AMD EPYC), summing to 45 s.", "r²SCAN+SOC single point with band energies (56 atoms, 24 k-points, with a search for the band edges over many further k-points): 18 s on 16 vCPUs (AMD EPYC).", "Together these used 30 vCPU-minutes.", "Of these, the runs added for a study of the band edges with spin–orbit coupling (methods run: r²SCAN, r²SCAN+SOC) used 22 vCPU-minutes.", "A calculation may also rest on runs that weren't added for it."]}}